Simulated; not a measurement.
{"formula": "W3MoTe6Se2", "space_group": "P3m1", "property": "Seebeck coefficient against doping and temperature", "of": {"carriers": "holes"}, "method": {"name": "Boltzmann equation at a constant relaxation time, on r²SCAN's bands with spin–orbit coupling and without rVV10", "program": "The DFT code and BoltzTraP2 26.3.1", "known_error": "In our tests on 18 doped crystals with gaps under 1 eV in r²SCAN, it missed 76 measured coefficients by 24 μV/K in the median, and nine in ten by under 100. Our checks add no k-points between the lines that a note describes, so a value can occasionally be off by several times what they show, above all where many bands cross near an edge, as in a supercell."}, "notes": ["The undoped values hang on the gap, and the coefficient above all on the assumption that electrons and holes have the same relaxation time.", "Each mass is that of one parabolic band with as many holes and the same conductivity or Seebeck coefficient. Those are of the holes alone, and count the undoped crystal's own among them.", "While one sign of carrier conducts, the coefficient depends on how the relaxation time changes with energy, and not on its length. The second set of values has scattering in proportion to the density of states, which in doped crystals missed measurements by more, nearly always falling short, and sometimes had the wrong sign.", "Doping only moves the Fermi level in the static crystal's bands, which is crude at 10²¹ per cm³. Phonon drag and polarons are left out, and whether the crystal can be so doped or so heated isn't calculated.", "The remaining notes are on the crystal's structure and ground state.", "The ground state's two gaps alone don't show whether spin–orbit coupling has inverted the bands.", "With spin–orbit coupling a gap in r²SCAN+rVV10 is usually too narrow, unless the bands are inverted, so it needn't be nearer the real one than the gap without."], "caution": "Some of these results are doubtful; see the notes after them.", "structure": {"cell": {"a": 3.474, "c": 27.931}, "sites": [["W", "1a", 0, 0, 0], ["W", "1a", 0, 0, 0.4999], ["W", "1b", "1/3", "2/3", 0.7432], ["Mo", "1b", "1/3", "2/3", 0.2566], ["Te", "1a", 0, 0, 0.1914], ["Te", "1a", 0, 0, 0.3217], ["Te", "1a", 0, 0, 0.6779], ["Te", "1a", 0, 0, 0.8086], ["Te", "1b", "1/3", "2/3", 0.0654], ["Te", "1b", "1/3", "2/3", 0.9346], ["Se", "1b", "1/3", "2/3", 0.4423], ["Se", "1b", "1/3", "2/3", 0.5575]], "relaxed_in": "r²SCAN+rVV10", "starting_structure": "a calculated one from the Alexandria database"}, "values": {"net_doping_per_cm3": [1e+18, 1e+19, 1e+20, 1e+21], "seebeck_coefficient_microvolt_per_K": {"300 K": [108, 247, 77, 29], "600 K": [-35, 52, 130, 64], "900 K": [-47, -22, 126, 101]}, "seebeck_coefficient_with_scattering_by_density_of_states_microvolt_per_K": {"300 K": [37, 227, 57, -25], "600 K": [-89, -15, 87, -43], "900 K": [-100, -86, 36, -29]}, "seebeck_coefficient_by_axis_microvolt_per_K": {"a": {"300 K": [108, 247, 77, 29], "600 K": [-35, 52, 130, 63], "900 K": [-47, -22, 126, 100]}, "c": {"300 K": [322, 176, null, null], "600 K": [null, null, null, null], "900 K": [null, null, null, null]}}, "conductivity_over_relaxation_time_1e18_per_ohm_m_s": {"300 K": [0.12, 0.46, 3.8, 15], "600 K": [0.97, 0.99, 3.3, 14], "900 K": [2.3, 2.2, 3.1, 13]}, "conductivity_over_relaxation_time_by_axis_1e18_per_ohm_m_s": {"a": {"300 K": [0.18, 0.69, 5.7, 22], "600 K": [1.4, 1.5, 4.9, 21], "900 K": [3.4, 3.3, 4.7, 20]}, "c": {"300 K": [7.1e-05, 0.00035, null, null], "600 K": [null, null, null, null], "900 K": [null, null, null, null]}}, "undoped_seebeck_coefficient_microvolt_per_K": {"300 K": -40, "600 K": -44, "900 K": -50}, "undoped_seebeck_coefficient_with_scattering_by_density_of_states_microvolt_per_K": {"300 K": -105, "600 K": -96, "900 K": -102}, "undoped_seebeck_coefficient_by_axis_microvolt_per_K": {"a": {"300 K": -40, "600 K": -45, "900 K": -50}, "c": {"300 K": 351, "600 K": null, "900 K": null}}, "undoped_conductivity_over_relaxation_time_1e18_per_ohm_m_s": {"300 K": 0.11, "600 K": 0.97, "900 K": 2.3}, "undoped_conductivity_over_relaxation_time_by_axis_1e18_per_ohm_m_s": {"a": {"300 K": 0.17, "600 K": 1.5, "900 K": 3.4}, "c": {"300 K": 4.7e-05, "600 K": null, "900 K": null}}, "undoped_carriers_of_each_sign_per_cm3": {"300 K": 1.1e+18, "600 K": 1.1e+19, "900 K": 3e+19}, "fermi_level_below_the_valence_band_top_eV": {"300 K": [-0.07, -0.02, 0.08, 0.35], "600 K": [-0.08, -0.06, 0.06, 0.32], "900 K": [-0.1, -0.09, 0.02, 0.29]}, "conductivity_mass_in_electron_masses": {"300 K": [0.62, 0.63, 0.74, 1.9], "600 K": [0.76, 0.77, 0.87, 2.0], "900 K": [1.0, 1.0, 1.1, 2.1]}, "seebeck_mass_in_electron_masses": {"300 K": [0.75, 0.73, 0.57, 0.98], "600 K": [0.63, 0.63, 0.59, 1.1], "900 K": [0.67, 0.67, 0.69, 1.2]}, "highest_power_factor_over_relaxation_time_1e10_W_per_m_K2_s": {"300 K": 3.6, "600 K": 5.7, "900 K": 14}, "doping_at_that_power_factor_per_cm3": {"300 K": 3e+19, "600 K": 1e+21, "900 K": 1e+21}, "seebeck_coefficient_at_that_power_factor_microvolt_per_K": {"300 K": 168, "600 K": 64, "900 K": 101}, "with_a_coefficient_of_at_least_100_microvolt_per_K": {"highest_power_factor_over_relaxation_time_1e10_W_per_m_K2_s": {"600 K": 5.6}, "doping_at_that_power_factor_per_cm3": {"600 K": 1e+20}, "seebeck_coefficient_at_that_power_factor_microvolt_per_K": {"600 K": 130}}, "gap_of_these_bands_eV": 0.15}, "ground_state": {"method": "r²SCAN+rVV10", "program": "dft", "energy_above_hull_meV_per_atom": 42, "magnetic_order": "none"}, "notes_on_the_results": {"notes": ["The undoped crystal's own electrons and holes change the coefficient by 10 μV/K or more up to 10¹⁹ per cm³ at 300 K, up to 10¹⁹ at 600 K and up to 10²⁰ at 900 K, and the second set's often at heavier doping and lower temperature too. Those values, of which some even have their sign reversed, hang on the gap, and on giving electrons and holes the same relaxation time. r²SCAN usually makes a gap too narrow. HSE06 gives these bands a gap of 0.30 eV.", "The bands have a gap of 0.15 eV, against a gap of 0.36 eV without spin–orbit coupling.", "The sums count the calculated bands' states within 1.2 eV of the band edges, with BoltzTraP2's limit on the Fermi function's argument (fd._FD_XMAX) set to 60. For the second set, our script finds the mean squared velocity at each energy in bins of 0.005 meV, on up to eight randomly shifted k-meshes.", "BoltzTraP2 interpolated the bands from 389 k-points that symmetry leaves distinct, and misses further points near the edges by about 1 meV. The crystal's lattice planes lie up to 27.9 Å apart, so each k-point near a band edge was put on a line of 16 across the zone, at right angles to those planes. As a check, the sums were repeated with lines of half as many, and with a Fourier series that is smoother from one line to the next, and on a coarser mesh of the interpolated bands, each time with other random shifts. That changes the given tables of Seebeck coefficients and conductivities by 5% or less, with a coefficient's size taken as at least 86 μV/K and at most 500. Any that it changes by over 5%, or doesn't give, is null, as is an axis's coefficient wherever its conductivity is. So is any mass or power factor that rests on one, or itself changes by over 10%, or whose best doping isn't settled.", "The values without an axis are for grains of all orientations side by side. It can conduct under 5% as well along c as it does at best, so the coefficient there is of little use, and a few carriers of the other sign can set it.", "The highest power factor is sought among the dopings of 10¹⁷ to 10²¹ per cm³ that give the coefficient the carriers' own sign, and leave the Fermi level within 0.5 eV of the gap. At 600 and 900 K it is still rising at one of those limits. At 600 K its coefficient is under 100 μV/K in size, so the carriers' own conduction of heat would leave a poor thermoelectric.", "The remaining notes are on the crystal's structure and ground state.", "In r²SCAN+rVV10, a gap as narrow as this crystal's is often half the real one, or less."]}, "run_times": {"this_property": ["r²SCAN single point, 2 runs (12 atoms): 12 s (49 k-points) and 19 s (144 k-points) on 4 vCPUs (AMD EPYC).", "r²SCAN single point with band energies (12 atoms, 144 k-points, bands at 61 k-points): 18 s on 16 vCPUs (AMD EPYC).", "r²SCAN single point with band energies (12 atoms, 144 k-points, bands at 5 k-points): 24 s on 4 vCPUs (AMD EPYC).", "r²SCAN+SOC single point with band energies, 3 runs (12 atoms, 144 k-points): from 53 s (bands at 42 k-points) to 81 s (bands at 25 k-points) on 16 vCPUs (Intel Xeon), summing to 3.2 min.", "r²SCAN+SOC single point with band energies, 2 runs (12 atoms, 144 k-points): 5.2 min (bands at 169 k-points) and 6.2 min (bands at 168 k-points) on 16 vCPUs (Intel Xeon).", "BoltzTraP2, band interpolation and Boltzmann transport, 4 runs (12 atoms, 26 bands): from 24 s (201 irreducible k-points) to 1.9 min (389 irreducible k-points) on 4 vCPUs (AMD EPYC), summing to 5.6 min.", "Together these used 4.4 vCPU-hours."]}}